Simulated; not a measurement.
{"formula": "C6H8ClCuN2", "space_group": "C2/c", "property": "Bader charges", "method": {"name": "r²SCAN+rVV10, with Bader's analysis of the density", "program": "our DFT code", "known_error": "In our tests on over 100 crystals, our DFT code's and VASP's mean charges of an element differed by 0.01 e in the median, and by about 0.3 e at most, in perchlorates, where our DFT code's match a calculation with all the electrons."}, "notes": ["Sites are numbered by element in the order of the structure's list, and are given only where an element's atoms differ by 0.05 e or more.", "A Bader charge is not an oxidation state: in a salt it's usually smaller, and in an alloy it also counts how the atoms share the space.", "Our own script averages the atoms' charges, and gives any maximum of the density on a bond between two like atoms of a non-metal or metalloid to those atoms.", "The remaining notes are on the crystal's structure and ground state.", "r²SCAN binds monovalent Cu in halides too weakly against divalent Cu and the metal, by 0.3 to 0.5 eV for each Cu atom in our tests against measurement. So it makes the real CuCl, CuBr and CuI unstable, and halides with less Cu too stable.", "r²SCAN+rVV10 puts Cu's and Ag's filled d levels too high, so such a compound's gap is typically 0.6 to 1.1 eV too narrow, and can close."], "values": {"mean_charges_e": {"N": -1.3, "H": 0.07, "Cu": 0.74, "C": 0.33, "Cl": -0.7}, "charges_of_unlike_sites_e": {"H1": 0.03, "H2": 0.05, "H3": 0.03, "H4": 0.07, "H5": 0.04, "H6": 0.1, "H7": 0.11, "H8": 0.14, "C1": -0.04, "C2": -0.04, "C3": 0.54, "C4": 0.54, "C5": 0.5, "C6": 0.49}, "mean_basin_volumes_Å3": {"N": 12.5, "H": 6.1, "Cu": 13.5, "C": 9.7, "Cl": 30.6}}, "structure": {"cell": {"a": 18.705, "b": 6.97, "c": 12.394, "beta": 118.03}, "sites": [["N", "8f", 0.1305, 0.0889, 0.0436], ["N", "8f", 0.1385, 0.061, 0.7577], ["H", "8f", 0.0083, 0.2374, 0.0888], ["H", "8f", -0.007, 0.3233, 0.6074], ["H", "8f", 0.0378, 0.0787, 0.3493], ["H", "8f", 0.0816, 0.3972, 0.7406], ["H", "8f", 0.0706, 0.4462, 0.5929], ["H", "8f", 0.0851, 0.2983, 0.4173], ["H", "8f", 0.196, 0.3192, 0.1497], ["H", "8f", 0.2014, 0.189, 0.3413], ["Cu", "8f", 0.1623, 0.1529, 0.9181], ["C", "8f", 0.049, 0.1787, 0.4232], ["C", "8f", 0.0589, 0.3412, 0.6482], ["C", "8f", 0.0937, 0.0777, 0.5423], ["C", "8f", 0.0985, 0.1547, 0.6504], ["C", "8f", 0.168, 0.1835, 0.1507], ["C", "8f", 0.1714, 0.1111, 0.2559], ["Cl", "8f", 0.1996, 0.4784, 0.9585]], "relaxed_in": "r²SCAN+rVV10", "starting_structure": "a measured one from the Crystallography Open Database"}, "ground_state": {"method": "r²SCAN+rVV10", "program": "our DFT code", "energy_above_hull_meV_per_atom": 190, "magnetic_order": "none"}, "notes_on_the_results": {"notes": ["The remaining notes are on the crystal's structure and ground state.", "Its volume ends 5% smaller than in the measured structure from which it began. The calculation leaves out thermal and zero-point expansion."]}, "run_times": {"this_property": ["Our DFT code, r²SCAN+rVV10 single point with Bader charges (72 atoms, 60 k-points): 40 s on 16 vCPUs (AMD EPYC)."]}}